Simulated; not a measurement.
{"formula": "Ba3PdP4", "space_group": "Immm", "property": "optical response and colour of a metal", "method": {"name": "r²SCAN+rVV10", "program": "dft", "known_error": "In our tests on 21 metals, its reflectance near 633 nm missed the measured one by 4 percentage points in the median, but by 19 to 28 in copper, TiN and AuAl₂, and in an earlier test by 38 in VN."}, "notes": ["The spectrum is that of independent particles, without local fields or spin–orbit coupling. The free electrons' damping isn't calculated, but taken as 0.1 eV. The transitions between bands are smeared by 0.1 eV, and their lifetimes, which would smooth peaks and dips, are left out.", "A reflectance is a flat surface's at normal incidence, and the colour is that of its mirror reflection in daylight. They and ε are means over polarisations. The film is free-standing and has that mean ε, and the sunlight is AM1.5G. The sphere is far smaller than the wavelength, and a value for a range is a mean over photon energy. The dip is the lowest clear local minimum from 390 to 750 nm, and its place is only rough."], "caution": "Some of these results are doubtful; see the notes after them.", "values": {"unscreened_plasma_energy_of_free_electrons_eV": null, "polarisation_of_plasmon_and_onset": "none, as they are those of the mean ε", "lowest_plasmon_eV": null, "interband_onset_eV": null, "reflectance_percent": {"450 nm": 31, "550 nm": 32, "633 nm": 36, "650 nm": 37}, "permittivity_at_633_nm": {"ε1": 6.1, "ε2": 5.5}, "dip_in_reflectance": {"wavelength_nm": 500, "reflectance_percent": 30}, "interband_ε2": {"0.5 eV": 8.9, "0.75 eV": 4.2, "1 eV": 5.1, "1.25 eV": 13, "1.5 eV": 13, "2 eV": 5.5, "3 eV": 8.6, "5 eV": 6.9}, "colour_CIELAB": {"L*": 63, "a*": 3, "b*": 1, "C*": 3}, "sunlight_absorbed_by_an_opaque_piece_percent": 65, "daylight_through_a_10_nm_film_percent": 50, "width_of_hyperbolic_range_eV": 0.0, "absorption_of_a_small_sphere_in_water_um2_per_um3": {"400 to 700 nm": 12, "700 to 1350 nm": 3.9}, "mean_interband_ε2_from_800_to_2500_nm": 8.3}, "structure": {"cell": {"a": 5.023, "b": 5.484, "c": 15.839}, "sites": [["Ba", "2a", 0, 0, 0], ["Ba", "4j", 0.5, 0, 0.3097], ["Pd", "2c", 0.5, 0.5, 0], ["P", "8l", 0, 0.2961, 0.3859]], "relaxed_in": "r²SCAN+rVV10", "starting_structure": "a calculated one from the Alexandria database"}, "ground_state": {"method": "r²SCAN+rVV10", "program": "dft", "energy_above_hull_meV_per_atom": 72, "magnetic_order": "none"}, "notes_on_the_results": {"notes": ["In this method it is a semimetal, whose few free carriers depend on how the Fermi level is smeared. Their plasma energy comes out about 1.4 eV (1.1 along a, 2.0 along b and 0.6 along c), which is too rough to count as a value, and the plasmon gets none either.", "Up to 8 eV, the mean ε₂ of the transitions between bands has local peaks of 15 at 1.4 eV, 9.1 at 3.1 eV and 8.8 at 4.4 eV. It is already over 1 at 0.3 eV, the lowest energy that is looked at, so no onset is given.", "At 633 nm, by axis, ε is 7.1 + 2.3i along a, −2.9 + 6.6i along b and 14 + 7.5i along c. Depending on the polarisation, it reflects 22% along a, 47% along b and 37% along c, a contrast of 25 points.", "Between 0.5 and 5 eV, a small sphere of it in water absorbs with its most prominent peak at 2.00 eV, where its cross-section for each volume is 14 μm² per μm³ and ε is −1.7 + 6.0i for the polarisation that absorbs most. By 5 eV that cross-section has risen further, to 53. The sphere's plasmon needs ε₁ near −3.5 and a small ε₂.", "From 4.49 eV to 6.63 eV, ε₁ is negative for one polarisation and positive for another, and that is the widest of several such stretches. But to count as hyperbolic it has to be larger in size than ε₂ in both, and no such range is 0.05 eV wide. Within that stretch it comes nearest at 6.12 eV, where ε is 1.9 + 7.1i along a, −1.6 + 5.7i along b and 0.07 + 5.8i along c."]}, "run_times": {"this_property": ["r²SCAN+rVV10 single point with independent-particle optics (8 atoms, 288 k-points, 144-point k-mesh for the optics, 115 bands, k·p interpolation between the k-points): 73 s on 4 vCPUs (AMD EPYC)."]}}